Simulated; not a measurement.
{"property": "core-level binding energies and their shifts (XPS)", "surface": "amorphous Al₂O₃ with 7.2 F per nm²", "species": "SiMe3Cl (chlorotrimethylsilane), adsorbed whole. Its Cl is bonded to 1 Al of the surface.", "structure_from": "r²SCAN+rVV10 in our DFT code relaxed it, after a search with a learned potential. It's the lowest structure found in which the adsorbate stays whole, and its reactions, which may lead lower, weren't searched for. In that functional it lies at -1.01 eV from the clean slab and the free adsorbate.", "series": ["Core levels after adsorption of trimethylsilyl compounds, Me3SiX, on amorphous Al₂O₃ with 7.2 F per nm², changing the group X", "Core levels after adsorption of the methylchlorosilanes on amorphous Al₂O₃ with 7.2 F per nm², changing the number of Cl", "Core levels after adsorption of SiMe3Cl on amorphous Al₂O₃, changing how the surface is ended"], "slab": "The slab was cut from a glass that the learned potential PET-MAD-S 1.6 quenched from the melt, and that r²SCAN+rVV10 relaxed to zero stress. Its lower part is held, and carries three split water molecules. That potential placed the water, and annealed the slab, and r²SCAN+rVV10 then chose among several forms. The top's F atoms took the places of the hydroxyls from four split water molecules. Here its cell has 36 Al, 53 O, 8 F, 15 H, Si, 3 C and Cl in all, on 1.11 nm², which makes 0.90 of the added species per nm². This is one patch of 1.1 nm² of one glass, whose sites differ from each other and from other patches'. The clean face is metastable, as a rearranged form of a slab of 103 atoms lies about 1.2 eV lower in r²SCAN+rVV10.", "definition": "A binding energy is the energy that takes one electron out of that atom's core shell, with the other electrons relaxed and the nuclei held, as in the main line of an X-ray photoelectron spectrum (XPS). It counts from the clean face's vacuum level, with the substrate's own lines held where they are on the clean face, as spectra are aligned in practice. A measured spectrum counts from the sample's Fermi level, and so lies several eV lower, so it's the distances between the lines here, the substrate's included, that compare with one. A shift is this line less the other, so that a positive one is a higher binding energy. Its initial-state part is the change in the depth of the shell's Kohn–Sham level without a hole, and its final-state part is the rest, which is negative where the hole is better screened. Satellites, multiplets and vibrations are left out.", "method": "Plane-wave PAW DFT in VASP 6.6.1, in r²SCAN, HSE06 and PBEsol, all on that one structure, with a cutoff of 450 eV, real-space projectors, Gaussian smearing of 0.05 eV, the Γ point, and the Coulomb kernel cut off across the vacuum. The PAW files are Al_GW, O, F, H, Si_GW, C and Cl_GW. Each energy is the difference of two self-consistent total energies, with and without the hole (ΔSCF). The hole is spherical and has no spin, and the rest of the core is frozen. The runs have no spin. The electron leaves the slab. Our own classical correction turns the thin slab, with a hole in every cell, into a thick solid with one hole. It treats the hole as a charge in a layered dielectric (after Komsa and Pasquarello, Phys. Rev. Lett. 110, 095505, 2013), whose permittivity is the slab's own answer to a field in r²SCAN. With a hole the bands' fillings are held, with few or no empty bands, so VASP's warnings of too few bands and of their order are expected. The energy is minimised until a step gains under 3 meV, or for at most 16 steps (twice, if those still gain over 30), in PBEsol from the ground state's orbitals, and then in each other functional from the last one's. That aims at the state which grows out of the ground state, though where the hole pulls an empty level down, electrons can drift into it. Charges are Bader's, from critic2, and count the hole's own. They're only a rough guide to a shift, since a hole makes its atom's basin swell, and the border between two atoms of one element moves easily. So a species' gain of Bader electrons overstates what the hole draws from the slab, most of all where its atom is bonded to the surface. A bond here is a distance within about 0.4 Å of the sum of two covalent radii.", "scale": "The calculation gives only differences, so each functional is made to match one measured line of each element, which no shift depends on: Si 2p3/2 at 107.1 eV in SiH4 gas (our estimate from the 107.3 eV that Ozaki et al., 2016 give for Si 2p, which we take for the doublet's centre); Cl 2p3/2 at 207.39 eV in HCl gas (as given by Beach, 1985); C 1s at 290.84 eV in CH4 gas (as given by Wang and Chong, 2025); Al 2p3/2 at 72.7 eV from the Fermi level in aluminium (as given by Preobrajenski et al., 2021), with HSE06 made to match r²SCAN on AlCl3 gas instead; O 1s at 539.9 eV in H2O gas (as given by Ozaki et al., 2016). ", "known_errors": "Our lab check was on OH, water and small molecules on oxides, half of them on TiO₂. r²SCAN missed 14 measured shifts between two lines of one element in one sample by 0.30 eV on average, or 11% of their mean size (HSE06 by 0.31 eV and PBEsol by 0.29 eV), and by 1.1 at most, and had the right sign in 14 of the 14 of 0.2 eV or more. It missed 4 distances between lines of unlike elements by 0.34 eV on average, or 0.16% (HSE06 by 0.26 eV and PBEsol by 0.53 eV), and by 0.5 at most. That met our own marks. It had no case like this one, with such a species on this sort of substrate, so these values' errors may be larger. The scale of Al is set in a metallic crystal, and carries over to other materials less well. On such scales r²SCAN's binding energies of gases were off from measurements by -0.1 to +0.1 eV for Sn, -1.2 to -0.3 eV for Ti, -1.1 to -0.3 eV for Cr, +0.3 to +0.4 eV for Fe and +0.2 to +0.9 eV for Co (at most 0.3%), and no other element was tested. A distance between such a line and another element's has that error too, and shifts between like compounds should be surer. On the molecules by which we chose the PAW files, r²SCAN's shifts differed on average from those of all-electron PySCF, whose whole core relaxes, by 0.18 eV for Si (7%; 6 molecules; 0.11 eV in the final-state part alone), 0.09 eV for Cl (3%; 7 molecules; 0.03 eV in the final-state part alone), 0.05 eV for C (1%; 10 molecules; 0.03 eV in the final-state part alone), 0.15 eV for Al (6%; 6 molecules; 0.09 eV in the final-state part alone) and 0.03 eV for O (2%; 8 molecules; 0.05 eV in the final-state part alone). In tests on a few insulators and semiconductors, a line moved by 0.03 eV on average and 0.16 at most with the holes twice as far apart, at the same coverage (21 holes, in PBEsol); by 0.03 eV on average and 0.10 at most with a thicker slab (9 holes, in PBEsol); by 0.01 eV on average and 0.08 at most with a finer k-mesh (15 holes, in PBEsol); by 0.03 eV on average and 0.13 at most with a cutoff of 600 eV and exact projectors (9 holes, in r²SCAN). Between our thin slabs of one compound, the distance of the substrate's own lines from each other varies by up to about 0.4 eV (0.7 in SrTiO₃). No shift of a surface species from a free molecule was checked against measurements, and such a one also has the error of the face's vacuum level. The lines are for this coverage, and include the field of the species in the other cells. In three PBEsol tests outside metals, a quarter of the coverage moved a line by 0.14 to 0.37 eV, or 14 to 27% of the species' change to the vacuum level. A line also depends on its structure: bonds 0.02 Å shorter moved one molecule's Hf 4f by 0.22 eV.", "substrate": {"about": "Its own lines are of a hole on one atom near the clean slab's middle, which is only 5 Å under its outermost atoms, moved by their initial-state shifts to the mean of that element's atoms there.", "binding_energy_eV": {"Al 2p3/2": {"r²SCAN": 81.18, "HSE06": 81.2, "PBEsol": 80.92}, "O 1s": {"r²SCAN": 537.72, "HSE06": 537.72, "PBEsol": 537.74}}, "standard_deviation_of_those_atoms'_levels_in_r²SCAN_eV": {"Al": 0.41, "O": 0.36}, "electronic_permittivity_in_the_slab's_middle_in_r²SCAN": 2.7, "change_of_the_vacuum_level_from_the_clean_face's_in_r²SCAN_eV": -1.15}, "lines": [{"line": "Si 2p3/2", "atom": "Si1", "which_is": "Si in SiMe3Cl, bonded to 3 C and Cl", "atoms_like_it_with_itself": 1, "bond_lengths_ang": {"C": [1.84, 1.84, 1.86], "Cl": [2.18]}, "height_over_the_clean_face's_outermost_heavy_atom_ang": 1.7, "binding_energy_eV": {"r²SCAN": 107.64, "HSE06": 107.71, "PBEsol": 107.57}, "shifts": [{"from": "free SiMe3Cl's Si bonded to 3 C and Cl", "eV": {"r²SCAN": 0.73, "HSE06": 0.76, "PBEsol": 0.67}, "initial-state_part_in_r²SCAN_eV": 1.44, "final-state_part_in_r²SCAN_eV": -0.71}], "in_r²SCAN": {"bader_charge_without_and_with_the_hole_e": [2.78, 1.81], "species'_gain_of_bader_electrons_with_the_hole": 0.07, "correction_for_the_hole's_images_already_included_eV": 3.26}}, {"line": "Cl 2p3/2", "atom": "Cl2", "which_is": "Cl in SiMe3Cl, bonded to Si, and to Al of the surface", "atoms_like_it_with_itself": 1, "bond_lengths_ang": {"Si": [2.18], "surface Al": [2.46]}, "height_over_the_clean_face's_outermost_heavy_atom_ang": 0.6, "binding_energy_eV": {"r²SCAN": 206.5, "HSE06": 206.5, "PBEsol": 206.43}, "shifts": [{"from": "free SiMe3Cl's Cl bonded to Si", "eV": {"r²SCAN": 1.18, "HSE06": 1.2, "PBEsol": 1.1}, "initial-state_part_in_r²SCAN_eV": 2.18, "final-state_part_in_r²SCAN_eV": -1.0}], "in_r²SCAN": {"bader_charge_without_and_with_the_hole_e": [-0.79, -0.03], "species'_gain_of_bader_electrons_with_the_hole": 0.09, "correction_for_the_hole's_images_already_included_eV": 3.14}}, {"line": "C 1s", "atom": "C3", "which_is": "C in SiMe3Cl, bonded to 3 H and Si", "atoms_like_it_with_itself": 3, "bond_lengths_ang": {"H": [1.09, 1.09, 1.09], "Si": [1.84]}, "height_over_the_clean_face's_outermost_heavy_atom_ang": 0.9, "binding_energy_eV": {"r²SCAN": 290.31, "HSE06": 290.36, "PBEsol": 290.31}, "shifts": [{"from": "free SiMe3Cl's C bonded to 3 H and Si", "eV": {"r²SCAN": 0.16, "HSE06": 0.19, "PBEsol": 0.11}, "initial-state_part_in_r²SCAN_eV": 0.99, "final-state_part_in_r²SCAN_eV": -0.83}], "in_r²SCAN": {"bader_charge_without_and_with_the_hole_e": [-0.84, -1.43], "species'_gain_of_bader_electrons_with_the_hole": 0.06, "range_of_the_like_atoms'_initial-state_shifts_from_this_one_eV": [-0.01, 0.32], "correction_for_the_hole's_images_already_included_eV": 3.17}}, {"line": "Al 2p3/2", "atom": "Al4", "which_is": "surface Al bonded to F and 4 O, and to Cl of the species", "atoms_like_it_with_itself": 1, "bond_lengths_ang": {"F": [1.81], "O": [1.82, 1.88, 1.92, 2.05], "species Cl": [2.46]}, "height_over_the_clean_face's_outermost_heavy_atom_ang": -1.8, "binding_energy_eV": {"r²SCAN": 81.88, "HSE06": 81.87, "PBEsol": 81.52}, "shifts": [{"from": "the substrate's own line", "eV": {"r²SCAN": 0.69, "HSE06": 0.67, "PBEsol": 0.6}, "initial-state_part_in_r²SCAN_eV": 0.7, "final-state_part_in_r²SCAN_eV": -0.01}], "in_r²SCAN": {"bader_charge_without_and_with_the_hole_e": [2.52, 2.91], "correction_for_the_hole's_images_already_included_eV": 2.86}}], "agreement_of_the_functionals": {"shifts_whose_sign_they_agree_on": 4, "shifts_whose_sign_they_disagree_on": 0, "their_mean_span": "0.09 eV, or 13% of the shifts' mean size"}, "clean_face's_top_atoms'_binding_energies_in_r²SCAN_eV": ["Al bonded to 2 F and 2 O, 1.0 Å deep: 81.18", "Al bonded to 2 F and 2 O, 2.4 Å deep: 81.94", "Al bonded to 2 F and 3 O, 1.5 Å deep: 81.08", "Al bonded to F and 4 O, 2.0 Å deep: 82.10", "Al bonded to 4 O and 2 F, 2.7 Å deep: 81.97", "Al bonded to 4 O, 2.9 Å deep: 80.53", "Al bonded to 4 O, 2.7 Å deep: 81.53"], "structure": {"about": "In Å, with z along the outward normal. The atoms with lines are numbered, and the rest of the species and the slab's nearest atoms follow.", "cell_ang": [[10.363, 0.0, 0.0], [-0.074, 10.699, 0.0], [0.0, 0.0, 26.0]], "atoms": ["Si1 0.00 0.00 0.00", "Cl2 -0.04 -1.84 -1.16", "C3 -1.20 1.13 -0.83", "Al4 0.59 -1.69 -3.53", "C -0.61 -0.61 1.64", "H -0.67 0.23 2.34", "H -1.60 -1.05 1.57", "H 0.07 -1.35 2.08", "H -1.21 2.09 -0.31", "H -0.94 1.32 -1.86", "H -2.22 0.72 -0.79", "C 1.76 0.54 0.06", "H 2.12 0.83 -0.92", "H 1.85 1.41 0.71", "H 2.40 -0.26 0.46", "F 1.93 -0.59 -3.00", "O -0.90 -2.68 -3.89", "O 1.66 -3.23 -3.47", "O -0.59 -0.26 -4.04", "O 1.54 -1.42 -5.33", "F 1.21 2.58 -2.14", "Al -1.93 -1.37 -4.49", "O -0.47 2.67 -4.17", "Al 2.48 -3.04 -5.15", "Al 2.89 -0.37 -4.51", "Al -0.44 -4.16 -4.68", "F 6.71 1.97 -3.19", "Al -0.01 1.16 -4.91", "O 0.98 -4.08 -5.76", "Al 0.79 3.79 -3.22", "O 3.85 -1.89 -4.39", "O 1.77 1.19 -4.92", "Al 2.34 -4.69 -2.72", "F 4.35 0.55 -3.70"]}, "run_times": ["the ground state of a slab in VASP, in PBEsol and then r²SCAN and then HSE06, with its answer to a field (117 atoms): 920 s on 16 vCPUs (AMD EPYC).", "a core hole of a slab in VASP, in PBEsol and then r²SCAN and then HSE06, 4 runs (117 atoms): 416 to 597 s each on 16 vCPUs (AMD EPYC, Intel Xeon)."]}